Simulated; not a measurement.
{"formula": "ScCoSb", "space_group": "F-43m", "property": "magnetic moments under pressure", "method": {"name": "r²SCAN, from cells of slightly less and more volume with the shape and atoms relaxed, at 0 K", "program": "dft", "known_error": "In our tests of r²SCAN on three strongly magnetic metals, the net moment's fall with pressure was within 12% of the measured one in two of them, but three times too small in YFe₂, and in 29 crystals whose d ln m/d ln V was 1 or more, another meta-GGA found no magnetic order in half, and typically differed by a factor of two in the rest."}, "notes": ["The values leave out spin–orbit coupling.", "The remaining notes are on the crystal's structure and ground state.", "r²SCAN puts the magnetic metals Cr, Fe and Co too low in energy beside many of their compounds, so one that has been made can seem unstable, most of all where that element is among its competing phases.", "r²SCAN can give a metal moments that are too large, or that the real one lacks, and can choose the wrong order."], "caution": "The crystal's structure or ground state is in some doubt; see the notes after the results.", "values": {"log_moment_slope_with_log_volume": 4.74, "hydrostatic_bulk_modulus_GPa": 92.5}, "structure": {"cell": {"a": 6.1}, "sites": [["Sc", "4a", 0, 0, 0], ["Co", "4c", 0.25, 0.25, 0.25], ["Sb", "4b", 0.5, 0.5, 0.5]], "relaxed_in": "r²SCAN", "starting_structure": "a calculated one from the Open Quantum Materials Database"}, "ground_state": {"method": "r²SCAN", "program": "dft", "energy_above_hull_meV_per_atom": 129, "magnetic_order": "antiferromagnetic"}, "notes_on_the_results": {"notes": ["With 2% less and more volume (steps of 0.02 in ln V), and the shape and atoms relaxed, in the same magnetic order, the pressure changes by +1.95 and −1.75 GPa, which is a bulk modulus of 92.5 GPa.", "The integral of the spin density's size, which is 0.41 μB per atom, changes by −9.91% when squeezed and by +9.06% when stretched, so d ln m/d ln V is 4.74.", "The remaining notes are on the crystal's structure and ground state.", "Another structure of this formula, one built by analogy with a form of ScCoP, in space group Pnma, lies 31 meV per atom below the crystal."]}, "run_times": {"this_property": ["r²SCAN relaxation in a fixed cell, 7 runs (6 atoms, 768 k-points, spin-polarised, 1 step): 15 to 20 s each on 16 vCPUs (AMD EPYC), summing to 2.0 min."]}}